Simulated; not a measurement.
{"formula": "Sr2ZnP2", "space_group": "Cmc2_1", "property": "point defect", "of": {"defect": "La on Sr's site", "site": ["Sr", "4a", 0, 0.0348, 0]}, "method": {"name": "DD-RSH-CAM supercell at one k-point, with the atoms held where r²SCAN+rVV10 left them after a search in PBEsol, and corrected for its size", "program": "VASP 6.6.1, with our DFT code for the band gap and the permittivities, and pydefect 0.10.1 for the correction", "known_error": "Seventeen donors' levels were 0.19 eV from measured ones on average, but the six deeper than 0.1 eV were 0.4 off and the worst 1.7."}, "notes": ["Charges from +1 to −1 were calculated, in a supercell of 50 atoms whose images lie 11.1 Å apart. There, at one mean-value k-point, away from Γ, VASP relaxed eleven defect structures with PBEsol, and then, with r²SCAN+rVV10, the best at each charge that the defect held. A relaxation stops, often at its first step in the second functional, once it is predicted to gain under 4 meV more in the first or 8 meV in the second, and that gain is counted. One that runs out of steps may have up to 50 meV left. The size correction (after Kumagai and Oba) uses a static permittivity of 14.3 to 18.2 by axis. Of two sites it is on the one that is lowest at a charge of +1, by 0.25 eV in PBEsol. Its other charges were started only there, and on another site its levels may differ.", "Only the nearest neighbours are listed, so longer bonds may be left out.", "A shallow level's depth isn't the hybrid's own, since the model takes its mass and permittivity from the study in r²SCAN.", "The remaining notes are on the crystal's structure and ground state.", "The gap in r²SCAN+rVV10 is typically 20 to 30% too narrow, by our tests."], "caution": "Some of these results are doubtful; see the notes after them.", "structure": {"cell": {"a": 4.197, "b": 16.093, "c": 7.395}, "sites": [["Sr", "4a", 0, 0.0348, 0], ["Sr", "4a", 0, 0.2064, 0.3281], ["Zn", "4a", 0, 0.4054, 0.1412], ["P", "4a", 0, 0.165, 0.7215], ["P", "4a", 0, 0.4385, 0.7982]], "relaxed_in": "r²SCAN+rVV10", "starting_structure": "a calculated one from the Alexandria database"}, "values": {"host_band_gap_eV": 1.67, "stable_charges": [1, 0], "transition_levels": [{"charges": "+1/0", "above_valence_band_eV": 1.65, "below_conduction_band_eV": 0.02, "kind": "shallow donor"}]}, "ground_state": {"method": "r²SCAN+rVV10", "program": "our DFT code", "energy_above_hull_meV_per_atom": 0, "magnetic_order": "none"}, "notes_on_the_results": {"notes": ["VASP then ran DD-RSH-CAM on two of the defect's structures and on the perfect cell, with the atoms held. Those are the states that were stable in r²SCAN or might become so, with any other spin that lay lowest in PBEsol but that neither of the two could hold, and the hybrid hasn't tested any other charge. The valence-band top is the perfect cell's highest level, moved by r²SCAN's step from its k-point to the true top, and the gap of 1.7 eV is DD-RSH-CAM's by our DFT code. DD-RSH-CAM's share of exact exchange falls from 100% at short range to 12% at long range, which is the inverse of the crystal's electronic permittivity, and is half way between at 0.4 Å.", "As the Fermi level rises through the gap, the defect's charge goes from +1 to 0. (+1/0) is shallow: no deeper state of its electron was found, and a hydrogen-like model with a calculated band mass of 0.36 free-electron masses binds it by roughly 0.018 eV. No negative state was found to be stable in the gap.", "Counting from the valence-band top, the study from r²SCAN+rVV10's energies, in HSE06's gap of 1.5 eV, has (+1/0) shallow, about 0.018 eV from the conduction-band bottom by a hydrogen-like model.", "At a charge of +1, it has 5 P at 2.88 to 3.03 Å and 4 Zn at 3.14 to 3.53 Å, where Sr had 5 P at 2.94 to 3.07 Å and 4 Zn at 3.14 to 3.52 Å.", "Where La has a partly filled d or f shell, its levels are less sure, since its structures and spins come from semilocal functionals, and a hybrid too can misplace such a shell. At a charge of −1 the extra electrons spread widely from each of the search's usual starting structures that settled in PBEsol, whose conduction band lies too low. So four distorted starting structures were relaxed again at a k-point where that band lies 0.22 eV higher. None gave a settled structure with those electrons localised in the gap. A DX centre isn't ruled out."]}, "run_times": {"this_property": ["Our DFT code, r²SCAN DFPT permittivity and Born charges with their ground state (10 atoms, 120 k-points, 540-point k-mesh for the density and further k-points of its own for the field's response): 64 s on 16 vCPUs (AMD EPYC).", "Our DFT code, RPA@r²SCAN dielectric matrix at one q-point with its ground state (10 atoms, 4 k-points, 1,042 empty bands, 150 eV screening cutoff): 33 s on 16 vCPUs (Intel Xeon).", "Our DFT code, DD-RSH-CAM single point (10 atoms, 80 k-points): 68 s on 16 vCPUs (Intel Xeon).", "Our DFT code, r²SCAN single point, 2 runs (10 atoms): 15 s (160 k-points) and 18 s (48 k-points) on 4 vCPUs (AMD EPYC).", "Our DFT code, r²SCAN single point with band energies, 2 runs (10 atoms, 48 k-points): 11 s (bands at 8 k-points) and 24 s (bands at 66 k-points) on 4 vCPUs (AMD EPYC).", "Our DFT code, HSE06 single point (10 atoms, 80 k-points): 48 s on 16 vCPUs (AMD EPYC).", "Our DFT code, r²SCAN single point with band energies (10 atoms, 80 k-points, bands at 4 k-points): 19 s on 4 vCPUs (Intel Xeon).", "Our DFT code, r²SCAN DFPT Γ-point phonons, permittivity and Born charges with their ground state (10 atoms, 120 k-points, 540-point k-mesh for the density and further k-points of its own for the field's response): 68 s on 16 vCPUs (AMD EPYC).", "pydefect, finite-size charge corrections, 12 runs: 1 to 3 s each on 4 vCPUs, summing to 28 s.", "Its runs, timed or not, include those on the perfect crystal, and the semilocal search for the defect's structures."]}}